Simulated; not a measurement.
{"formula": "CaScZrIr2", "space_group": "I-4m2", "property": "Bader charges", "method": {"name": "r²SCAN, with Bader's analysis of the density", "program": "our DFT code", "known_error": "In our tests on over 100 crystals, our DFT code's and VASP's mean charges of an element differed by 0.01 e in the median, and by about 0.3 e at most, in perchlorates, where our DFT code's match a calculation with all the electrons."}, "notes": ["A Bader charge is not an oxidation state: in a salt it's usually smaller, and in an alloy it also counts how the atoms share the space.", "Our own script averages the atoms' charges, and gives any maximum of the density on a bond between two like atoms of a non-metal or metalloid to those atoms.", "Electrons between the atoms, as in an electride, count as an atom's unless the density has a maximum there.", "The values leave out spin–orbit coupling."], "values": {"mean_charges_e": {"Ca": 1.41, "Sc": 1.48, "Zr": 1.42, "Ir": -2.15}, "mean_basin_volumes_Å3": {"Ca": 14.7, "Sc": 11.4, "Zr": 16.2, "Ir": 33.8}}, "structure": {"cell": {"a": 4.403, "c": 11.332}, "sites": [["Ca", "2a", 0, 0, 0], ["Sc", "2c", 0, 0.5, 0.25], ["Zr", "2d", 0, 0.5, 0.75], ["Ir", "4e", 0, 0, 0.3869]], "relaxed_in": "r²SCAN", "starting_structure": "a calculated one from the Alexandria database"}, "ground_state": {"method": "r²SCAN", "program": "our DFT code", "energy_above_hull_meV_per_atom": 56, "magnetic_order": "none"}, "run_times": {"this_property": ["Our DFT code, r²SCAN single point with Bader charges (5 atoms, 864 k-points): 24 s on 4 vCPUs (AMD EPYC)."]}}